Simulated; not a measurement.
{"formula": "GeO2", "space_group": "P4_2/mnm", "property": "a dopant's or impurity's charge states, levels and formation energy", "of": {"defect": "interstitial Mg"}, "series": ["Guests between the atoms in GeO2 (P4_2/mnm)", "Mg between the atoms in different crystals"], "results": {"r²SCAN": {"method": {"name": "r²SCAN supercell at one k-point, searched from several starting structures in PBEsol, corrected for its size, and set against HSE06's band edges, with the energies of the states that are stable or nearly so from a larger supercell of 234 atoms", "program": "VASP 6.6.1 for the supercells and the alignment of the band edges, and our DFT code for the host's permittivities, gap in HSE06 and competing phases, with our own scripts for the search, the relaxations and the size correction", "known_error": "As it's run here, against 10 measured levels of interstitials (all in Si or Ge), this method was 0.08 eV off on average, or 7% of the gap (18% at worst), where guessing mid-gap is 27% off. Any that it didn't find in the gap (2) count as at its edge. That passed our mark. The tests of the method as it's run here weren't blind: the calculation, and our rules for which values count, were refined after results on those cases had been seen, though nothing was fitted to them. Formation energies were checked only for 8 interstitial 3d metals in Si, and were 0.43 eV (16%) from measured ones on average, and mostly too low.", "formation_energies": "They are VASP's, all lowered by 0.14 eV, which is our DFT code's difference from it on single points at a charge of +2, each with its own elements. That is because VASP's PAW files here are lighter."}, "values": {"host_band_gap_in_HSE06_eV": 3.76, "stable_charges": [2, 1, 0], "further_charges_may_be_stable": true, "transition_levels": [{"charges": "+2/+1", "rests_on": "a hydrogen-like model with r²SCAN's band mass", "above_valence_band_eV": 3.67, "below_conduction_band_eV": 0.09, "kind": "shallow donor"}, {"charges": "+1/0", "rests_on": "a hydrogen-like model with r²SCAN's band mass", "above_valence_band_eV": 3.73, "below_conduction_band_eV": 0.02, "kind": "shallow donor"}], "formation_energy_with_fermi_level_at_valence_band_top_eV": {"+2": -1.74, "+1": 1.93, "0": 5.66}, "formation_energy_with_fermi_level_in_mid_gap_eV": 2.02, "growth_for_these_energies": {"favours_the_defect": "most", "chemical_potentials_from_elements_at_0_K_eV": {"Mg": -3.58}, "in_equilibrium_with": ["elemental Ge", "solid MgGeO₃ from the Materials Project"]}}, "bader_charges": {"method": "Bader's partition of r²SCAN's density in our DFT code, on VASP's structures and spins, in units of e. They are usually much smaller than formal charges.", "by_the_cell's_charge": {"+2": {"guest": 1.73, "nearest_neighbours": [{"element": "O", "count": 6, "mean_charge": -1.35, "in_the_perfect_crystal": -1.3}]}}}, "second_code": {"method": "Our DFT code repeated the stable states in r²SCAN as single points on VASP's structures and spins, with its own PAW files and its own energies of the elements. It then searched each for a lower electronic state, with the spin free and the atoms held. The structures, the band edges, any change in a larger supercell and any hydrogen-like estimate are taken from the first calculation, so those aren't checked.", "formation_energy_from_the_elements_in_mid_gap": {"VASP_eV": -1.43, "dft_eV": -1.56, "difference_as_percent": -9.7}, "search_by_charge": {"+2": "It found no state more than 0.05 eV lower."}}}, "HSE06": {"method": {"name": "HSE06 supercell at one k-point, with the atoms relaxed from where r²SCAN left them after a search in PBEsol, and corrected for its size, with r²SCAN's changes of energy in a larger supercell of 234 atoms", "program": "Our DFT code, after the semilocal runs in VASP 6.6.1, with our own scripts for the search, the relaxations and the size correction", "known_error": "As it's run here, against 9 measured levels of interstitials (all in Si or Ge), this method was 0.13 eV off on average, or 12% of the gap (28% at worst), where guessing mid-gap is 26% off. Any that it didn't find in the gap (2) count as at its edge. That missed our pass mark, since it lacked over a fifth of the levels. It gave no value for 1 more. The tests of the method as it's run here weren't blind: the calculation, and our rules for which values count, were refined after results on those cases had been seen, though nothing was fitted to them."}, "values": {"host_band_gap_eV": 3.78, "stable_charges": [2, 1, 0], "further_charges_may_be_stable": true, "transition_levels": [{"charges": "+2/+1", "rests_on": "a hydrogen-like model with r²SCAN's band mass", "above_valence_band_eV": 3.69, "below_conduction_band_eV": 0.09, "kind": "shallow donor"}, {"charges": "+1/0", "rests_on": "a hydrogen-like model with r²SCAN's band mass", "above_valence_band_eV": 3.75, "below_conduction_band_eV": 0.02, "kind": "shallow donor"}]}}, "DD-RSH-CAM": {"method": {"name": "DD-RSH-CAM supercell at one k-point, with the atoms relaxed from where r²SCAN left them after a search in PBEsol, and corrected for its size, with r²SCAN's changes of energy in a larger supercell of 234 atoms", "program": "Our DFT code, after the semilocal runs in VASP 6.6.1, with our own scripts for the search, the relaxations and the size correction", "known_error": "As it's run here, against 9 measured levels of interstitials (all in Si or Ge), this method was 0.23 eV off on average, or 20% of the gap (54% at worst), and mostly too high, where guessing mid-gap is 26% off. Any that it didn't find in the gap (2) count as at its edge. That missed our pass mark, since it lacked over a fifth of the levels. It gave no value for 1 more. The tests of the method as it's run here weren't blind: the calculation, and our rules for which values count, were refined after results on those cases had been seen, though nothing was fitted to them."}, "values": {"host_band_gap_eV": 5.19, "stable_charges": [2, 1, 0], "further_charges_may_be_stable": true, "transition_levels": [{"charges": "+2/+1", "rests_on": "a hydrogen-like model with r²SCAN's band mass", "above_valence_band_eV": 5.11, "below_conduction_band_eV": 0.09, "kind": "shallow donor"}, {"charges": "+1/0", "rests_on": "a hydrogen-like model with r²SCAN's band mass", "above_valence_band_eV": 5.17, "below_conduction_band_eV": 0.02, "kind": "shallow donor"}]}}}, "agreement": "The functionals r²SCAN, HSE06 and DD-RSH-CAM agree that this defect can turn positive (a donor level), and that it is stable at a charge of +2, +1 and 0. A level counts here however deep it is, and needn't dope the crystal. Further charges may be stable in each. Of the levels that can be compared, (+1/0) differs most: r²SCAN, HSE06 and DD-RSH-CAM make it shallow by the same hydrogen-like model, and differ by 1% of the gap. These results aren't independent: the hybrids start from r²SCAN's structures and spins, or from each other's, and try no other charge, and r²SCAN takes HSE06's band edges.", "formation_energy_from_the_elements_in_mid_gap": {"about": "The guest comes from its element at 0 K, and any atom that it replaces returns to its own, so no compound limits their chemical potentials. The Fermi level is in the middle of HSE06's gap, and each method has its own lowest charge there. The elements have r²SCAN's structures and magnetic orders in each method, but for weak moments and moves worth under 0.05 eV, and any change that r²SCAN found in a larger supercell is added in each. Unless it's noted otherwise, the r²SCAN and rev-vdW-DF2 values are VASP's, shifted by our DFT code's difference from it on single points in r²SCAN. The HSE06 value comes from the same code and supercells as its levels, with no dispersion forces. The rev-vdW-DF2 value comes from single points in VASP on r²SCAN's structures and spins, at each charge within 0.5 eV of the lowest in r²SCAN. HSE06's and rev-vdW-DF2's formation energies haven't been checked against measurements.", "r²SCAN": {"program": "VASP, shifted towards our DFT code", "charge": 2, "energy_eV": -1.56}, "HSE06": {"program": "our DFT code", "charge": 2, "energy_eV": -1.47, "by_charge_with_fermi_level_at_valence_band_top_eV": {"+2": -5.24}}, "rev-vdW-DF2": {"program": "VASP, shifted towards our DFT code", "charge": 2, "energy_eV": -1.44}, "agreement": {"on_the_sign": "they agree", "spread_eV": 0.12, "spread_as_percent_of_the_mean_size": 8}}, "explaining_quantities": {"about": "These are for the first supercell, and the charges that came out stable, except those whose energy is only an estimate. Each functional relaxes from the last one's structure, and stops once it's predicted to gain under 8 meV more (16 in r²SCAN, after its first step), so distances may be a few hundredths of an Å off its own minimum, or still the last one's. One k-point can split bonds that should be equal, by as much as 6% for a soft centre in a narrow gap, and so a splitting of that size doesn't show a real distortion. A guest's move off its site may be false too. Orbitals are Kohn–Sham ones at the supercell's one k-point, which misses the band edges, and count from that functional's own valence-band top with no correction for the cell's charge, so they aren't transition levels. The nearest atoms needn't all be bonded.", "host_band_edges_on_r²SCAN's_structure_with_the_mean_potentials_aligned": {"r²SCAN": {"valence_band_top_eV": 0.0, "conduction_band_bottom_eV": 2.48}, "HSE06": {"valence_band_top_eV": -0.94, "conduction_band_bottom_eV": 2.82}}, "host_static_permittivity_in_r²SCAN_principal_values": [10.5, 14.3, 14.3], "r²SCAN": {"moments_and_shares": "within VASP's atomic spheres", "by_charge": {"+2": {"nearest_atoms_Å": {"O": [1.84, 1.84, 2.02, 2.02, 2.02, 2.02]}, "largest_move_of_a_host_atom_Å": 0.28, "the_cell's_moment_μB": 0, "highest_filled_orbital": {"eV": -0.28, "percent_on_the_guest": 0}, "lowest_empty_orbital": {"eV": 3.36, "percent_on_the_guest": 0}}}}, "HSE06": {"moments_and_shares": "Hirshfeld's and Voronoi's, in our DFT code", "by_charge": {"+2": {"nearest_atoms_Å": {"O": [1.83, 1.83, 2.03, 2.04, 2.04, 2.04]}, "largest_move_of_a_host_atom_Å": 0.3, "the_cell's_moment_μB": 0, "highest_filled_orbital": {"eV": -0.28, "percent_on_the_guest": 0}, "lowest_empty_orbital": {"eV": 4.75, "percent_on_the_guest": 0}}}}, "DD-RSH-CAM": {"moments_and_shares": "Hirshfeld's and Voronoi's, in our DFT code", "by_charge": {"+2": {"nearest_atoms_Å": {"O": [1.82, 1.82, 2.04, 2.04, 2.04, 2.04]}, "largest_move_of_a_host_atom_Å": 0.31, "the_cell's_moment_μB": 0, "highest_filled_orbital": {"eV": -0.28, "percent_on_the_guest": 0}, "lowest_empty_orbital": {"eV": 6.29, "percent_on_the_guest": 0}}}}}, "structure": {"host": {"relaxed_in": "r²SCAN", "relaxed_by": "our DFT code", "cell": {"a": 4.412, "c": 2.87}, "sites": [["Ge", "2a", 0, 0, 0], ["O", "4f", 0.3061, 0.3061, 0]], "starting_structure": "a measured one from the Crystallography Open Database"}, "defect_in_r²SCAN": {"supercell_vectors_Å": [[0.0, 8.823, -5.74], [8.823, 0.0, -5.74], [-8.823, 0.0, -5.74]], "the_16_nearest_atoms_from_the_guest_by_charge_Å": {"+2": [["O", -1.01, 1.53, 0.0], ["O", 1.01, -1.54, 0.0], ["O", -1.29, -0.78, 1.34], ["O", 1.3, 0.78, 1.34], ["O", -1.29, -0.78, -1.34], ["O", 1.29, 0.78, -1.34], ["Ge", -2.48, 0.02, 0.0], ["Ge", 2.49, -0.01, 0.0], ["Ge", 0.03, -2.34, 1.46], ["Ge", 0.03, -2.33, -1.46], ["Ge", -0.03, 2.34, 1.46], ["Ge", -0.03, 2.33, -1.46], ["O", 0.87, 3.07, 0.0], ["O", -0.87, -3.08, 0.0], ["O", -0.86, 1.37, 2.84], ["O", 0.86, -1.37, 2.84]]}}}, "notes": {"on all the methods": ["Charges from +2 to 0 were calculated, in a supercell of 96 atoms whose images lie 10.5 Å apart. There, at one mean-value k-point, away from Γ, VASP relaxed twelve defect structures with PBEsol, and then, with r²SCAN, the best at each charge that the defect held. A relaxation stops, often at its first step in the second functional, once it is predicted to gain under 4 meV more in the first or 8 meV in the second (16 after its first step), and that gain is counted. One that runs out of steps may have up to 50 meV left. The size correction (after Kumagai and Oba) uses a static permittivity of 10.5 to 14.3 by axis. Of the structures in PBEsol, 4 began from random places, at a charge of +2. Where PBEsol left other forms near the best there, the lowest few were relaxed in r²SCAN too. That stage found no clearly lower state that is counted.", "No run was made at a negative charge, since the search stops where PBEsol shows no level of the defect's own for more electrons, so such a state isn't ruled out.", "Only its likeliest places and some random ones were calculated, so a lower one may have been missed.", "A guest that takes a host atom's site, and leaves that atom between the others, can count as this defect too, but the search often misses such forms. The values aren't compared with those of the two as separate defects, which may cost less.", "Only the nearest neighbours are listed, so longer bonds may be left out.", "Every value leaves out spin–orbit coupling, which in r²SCAN hardly changes the host's gap.", "The host was relaxed with its symmetry kept. On a coarser k-mesh that both codes took, VASP's gap with the supercell's PAW files differs from our DFT code's in HSE06 by −0.042 eV (−1.1%), and in DD-RSH-CAM by −0.134 eV (−2.6%). The conduction-band bottom is set by our DFT code's gap, so depths below it from VASP's cells would change by as much against VASP's own.", "DD-RSH-CAM's share of exact exchange comes from the electronic permittivity in r²SCAN, and wasn't made self-consistent. Fitted to the screening in the random-phase approximation on r²SCAN's bands, its inverse range is 1.53 Å⁻¹.", "The search can still miss a lower structure. In 91 settled defects of a random sample, twelve further random starting structures at each charge that they held lowered the least energy at some Fermi level by over 0.1 eV in 11, in r²SCAN's first supercell. The median of those falls was 0.4 eV (17% of the gap), and the largest 1.9 eV. Counting unstable charges too, 27 of 424 states fell by over 0.1 eV. This record's values include no such further random structures.", "To scale any error here, 0.1 eV is 2.7% of this crystal's gap in HSE06. The tests and other runs of ours that the methods' notes cite mostly used earlier builds of the programs."], "on r²SCAN": ["Aligned by the mean electrostatic potential, HSE06's valence-band top lies 0.94 eV below r²SCAN's, and its conduction-band bottom 0.34 eV above r²SCAN's, whose gap is 2.48 eV with the supercell's settings. Unless it is said below, a deep level stays put while those edges move, so its depth changes by that edge's shift.", "With r²SCAN, VASP also relaxed the states that are stable or nearly so in a larger supercell, of 234 atoms whose images lie 13.5 Å apart, and corrected them likewise. That changed their energies by −0.03 eV at +2. The results include those changes, while the structures are the first cell's. Any other charge takes the change of the nearest one that was repeated. Counting from the valence-band top, the first cell alone gave (+2/+1) shallow, about 0.087 eV from the conduction-band bottom by a hydrogen-like model; (+1/0) shallow, about 0.022 eV from the conduction-band bottom by a hydrogen-like model.", "The level (+2/+1) is shallow: no deeper state of its electron was found by a search that began in PBEsol, and a hydrogen-like model with a calculated band mass of 0.27 free-electron masses binds it by roughly 0.087 eV. The level (+1/0) is shallow: no deeper state of its electron was found by a search that began in PBEsol, and a hydrogen-like model with a calculated band mass of 0.27 free-electron masses binds it by roughly 0.022 eV.", "At a charge of +2, it has 6 O at 1.84 to 2.02 Å.", "From its element at 0 K, whatever else that would form, it costs 3.58 eV less.", "O₂ is taken as no richer than at 1000 K and 1 bar, and all else is at 0 K. With the Fermi level less than 0.87 eV above the valence-band top its energy is below zero, so it would form until it had pushed the Fermi level back.", "HSE06 often makes so wide a gap too narrow, by a few tenths of an eV or, in the widest, by over 2 eV, so levels may lie further from one edge or both than is given, and one just inside the true gap may be missed. The edges' error also passes into the formation energies of charged states, and of those with a shallow or localised carrier.", "The chemical potentials rest on energies at 0 K in r²SCAN, by our DFT code, of the elements, the host and any competing phases, each relaxed within its symmetry and searched for lower magnetic states in small cells. Those phases were picked from lists of known and predicted crystals by earlier calculations and learned potentials' estimates, so one may have been missed. Unmeasured cells that seem to be only the host with a little of the guest weren't counted."], "on HSE06": ["Our DFT code then relaxed the perfect cell and two of the defect's structures in HSE06, on the same lattice. The perfect cell's atoms moved by up to 0.01 Å, which gained 0.04 eV, and the defect's structures were given the same moves beforehand. The valence-band top and the gap of 3.78 eV are HSE06's by our DFT code for the crystal's own cell, whose atoms were relaxed likewise, but on a k-mesh and with its symmetry kept. That widened the gap by 0.02 eV.", "At each structure's end our DFT code searched for a lower electronic state, with the net spin free. The atoms were held in that search, so it can miss a state that is lower only once they have moved. For the states that count it found none more than 0.03 eV lower.", "With r²SCAN, VASP also relaxed the states that are stable or nearly so in a larger supercell, of 234 atoms whose images lie 13.5 Å apart, and corrected them likewise. That changed their energies by −0.03 eV at +2. HSE06 wasn't run in that cell, and its energies at those charges are given the same changes. Any other charge takes the change of the nearest one that was repeated.", "As the Fermi level rises through the gap, the defect's charge goes from +2 to +1, then 0. (+2/+1) is shallow: no deeper state of its electron was found, and a hydrogen-like model with a calculated band mass of 0.27 free-electron masses binds it by roughly 0.087 eV. (+1/0) is shallow: no deeper state of its electron was found, and a hydrogen-like model with a calculated band mass of 0.27 free-electron masses binds it by roughly 0.022 eV. No negative state was found to be stable in the gap.", "Counting from the valence-band top, the study from r²SCAN's energies, in HSE06's gap of 3.76 eV on r²SCAN's structure, has (+2/+1) shallow, about 0.087 eV from the conduction-band bottom by a hydrogen-like model; (+1/0) shallow, about 0.022 eV from the conduction-band bottom by a hydrogen-like model.", "At a charge of +2, it has 6 O at 1.83 to 2.04 Å.", "In HSE06 some of the charge is in a band at a charge of +1, so that state is left out.", "The defect's own relaxation in HSE06 gained 0.05 eV at +2.", "These further numbers aren't settled. A state at a charge of +1 isn't counted, since some of the charge is in a band. If it is counted, then by HSE06's own states, at +2 and +1, (+2/+1) lies 0.52 eV inside the conduction band. The energy of so spread an electron depends on the cell. At its one k-point, the perfect crystal's lowest empty level lies 1.06 eV above the conduction-band bottom, and the electron gains up to 0.15 eV by exchange with itself.", "A shallow level's depth isn't the hybrid's own, since the model takes the mass and permittivity that the study in r²SCAN used. HSE06 often makes so wide a gap too narrow, by a few tenths of an eV or, in the widest, by over 2 eV, so levels may lie further from one edge or both than is given, and one just inside the true gap may be missed."], "on DD-RSH-CAM": ["Our DFT code then relaxed the perfect cell and two of the defect's structures in DD-RSH-CAM, on the same lattice. The perfect cell's atoms moved by up to 0.01 Å, which gained 0.12 eV, and the defect's structures were given the same moves beforehand. The valence-band top and the gap of 5.19 eV are DD-RSH-CAM's by our DFT code for the crystal's own cell, whose atoms were relaxed likewise, but on a k-mesh and with its symmetry kept. That widened the gap by 0.04 eV. DD-RSH-CAM's share of exact exchange falls from 100% at short range to 25% at long range, which is the inverse of the crystal's electronic permittivity, and is half way between at 0.3 Å.", "At each structure's end our DFT code searched for a lower electronic state, with the net spin free. The atoms were held in that search, so it can miss a state that is lower only once they have moved. For the states that count it found none more than 0.03 eV lower.", "With r²SCAN, VASP also relaxed the states that are stable or nearly so in a larger supercell, of 234 atoms whose images lie 13.5 Å apart, and corrected them likewise. That changed their energies by −0.03 eV at +2. DD-RSH-CAM wasn't run in that cell, and its energies at those charges are given the same changes. Any other charge takes the change of the nearest one that was repeated.", "As the Fermi level rises through the gap, the defect's charge goes from +2 to +1, then 0. (+2/+1) is shallow: no deeper state of its electron was found, and a hydrogen-like model with a calculated band mass of 0.27 free-electron masses binds it by roughly 0.087 eV. (+1/0) is shallow: no deeper state of its electron was found, and a hydrogen-like model with a calculated band mass of 0.27 free-electron masses binds it by roughly 0.022 eV. No negative state was found to be stable in the gap.", "Counting from the valence-band top, the study from r²SCAN's energies, in HSE06's gap of 3.8 eV, has (+2/+1) shallow, about 0.087 eV from the conduction-band bottom by a hydrogen-like model; (+1/0) shallow, about 0.022 eV from the conduction-band bottom by a hydrogen-like model.", "At a charge of +2, it has 6 O at 1.82 to 2.04 Å.", "In DD-RSH-CAM some of the charge is in a band at a charge of +1, so that state is left out.", "The defect's own relaxation in DD-RSH-CAM gained 0.14 eV at +2.", "These further numbers aren't settled. A state at a charge of +1 isn't counted, since some of the charge is in a band. If it is counted, then by DD-RSH-CAM's own states, at +2 and +1, (+2/+1) lies 0.31 eV inside the conduction band. The energy of so spread an electron depends on the cell. At its one k-point, the perfect crystal's lowest empty level lies 1.17 eV above the conduction-band bottom, and the electron gains up to 0.46 eV by exchange with itself.", "A shallow level's depth isn't the hybrid's own, since the model takes the mass and permittivity that the study in r²SCAN used. In our tests on oxides of Zn, Cd or main-group metals, DD-RSH-CAM's gap was usually wider than the measured one, in nine of them by 0.7 eV on average. So this gap may be too wide, and levels may lie nearer one edge or both than is given."]}, "run_times": ["HSE06 single point, with a search for lower states, in our DFT code (96 atoms): 416 s on 8 vCPUs (AMD EPYC).", "HSE06 relaxation, with a search for lower states, in our DFT code, 3 runs (96 to 97 atoms): 281 to 1,959 s each on 8 vCPUs (Intel Xeon).", "HSE06 band edges of the host in our DFT code (6 atoms): 5 s on 16 vCPUs (AMD EPYC).", "HSE06 relaxation of the host's own cell in our DFT code (6 atoms): 18 s on 8 vCPUs (AMD EPYC).", "HSE06 band edges of the host in our DFT code (6 atoms): 11 s on 8 vCPUs (AMD EPYC).", "DD-RSH-CAM single point, with a search for lower states, in our DFT code (96 atoms): 775 s on 8 vCPUs (Intel Xeon).", "DD-RSH-CAM relaxation, with a search for lower states, in our DFT code, 3 runs (96 to 97 atoms): 439 to 2,964 s each on 8 vCPUs (AMD EPYC, Intel Xeon).", "DD-RSH-CAM band edges of the host in our DFT code (6 atoms): 8 s on 16 vCPUs (AMD EPYC).", "DD-RSH-CAM relaxation of the host's own cell in our DFT code (6 atoms): 23 s on 8 vCPUs (AMD EPYC).", "DD-RSH-CAM band edges of the host in our DFT code (6 atoms): 26 s on 8 vCPUs (AMD EPYC).", "HSE06 single point of a reference in our DFT code (2 atoms): 24 s on 8 vCPUs (AMD EPYC).", "r²SCAN single point, with a search for lower states, in our DFT code, 2 runs (96 to 97 atoms): 56 to 431 s each on 8 vCPUs (AMD EPYC, Intel Xeon).", "r²SCAN single point of a reference in our DFT code (2 atoms): 4 s on 8 vCPUs (AMD EPYC)."]}